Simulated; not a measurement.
{"formula": "Sc4ZrAu5", "space_group": "Pmmm", "property": "Mössbauer parameters", "of": {"nucleus": "197Au"}, "method": {"name": "r²SCAN", "program": "dft", "known_error": "Those of linear gold(I) were 11 to 38% too small, and those of square-planar gold(III) up to 1.9 mm/s off, most of all where the measured one is near zero. These runs use the DFT code's usual PAW data, as the ground state did."}, "notes": ["The hyperfine field rests on the calculated magnetic order, leaves out its orbital and dipolar parts, which can be as large, and isn't given as a value. It has hardly been tested at this nucleus, and may be several times off.", "Spin–orbit coupling is left out, which can move the gradients at and beside Au. In our tests it moved some heavy elements' by next to nothing, and Bi's in Bi₂Se₃ by over half.", "The gradients are those of the magnetic state, whose order, uneven filling of the orbitals or slight distortion can give a site a gradient or an asymmetry that the structure's symmetry forbids.", "Where the asymmetry is near 1, the signs and Vzz's axis say little.", "The line was fitted to shifts from −1.47 to +2.45 mm/s, so one outside that range may be further off.", "The remaining notes are on the crystal's structure and ground state.", "r²SCAN can give a metal moments that are too large, or that the real one lacks, and can choose the wrong order."], "caution": "Some of these results are doubtful; see the notes after them.", "structure": {"cell": {"a": 3.373, "b": 6.769, "c": 17.057}, "sites": [["Sc", "4u", 0, 0.2403, 0.2018], ["Sc", "4u", 0, 0.2536, 0.4007], ["Zr", "2m", 0, 0.2726, 0], ["Au", "1d", 0.5, 0, 0.5], ["Au", "1h", 0.5, 0.5, 0.5], ["Au", "2s", 0.5, 0, 0.0924], ["Au", "2s", 0.5, 0, 0.3084], ["Au", "2t", 0.5, 0.5, 0.1165], ["Au", "2t", 0.5, 0.5, 0.2959]], "relaxed_in": "r²SCAN", "starting_structure": "a calculated one from the Alexandria database"}, "values": {"sites": {"Au1": {"isomer_shift_mm_per_s": null, "quadrupole_splitting_mm_per_s": -0.61, "Vzz_1e21_V_per_m2": -5.65, "asymmetry": 0.35, "Vzz_axis": "along c (towards a neighbouring Au)", "contact_hyperfine_field_T": null}, "Au2": {"isomer_shift_mm_per_s": null, "quadrupole_splitting_mm_per_s": null, "contact_hyperfine_field_T": null}, "Au3": {"isomer_shift_mm_per_s": null, "quadrupole_splitting_mm_per_s": 0.33, "Vzz_1e21_V_per_m2": 2.73, "asymmetry": 0.96, "Vzz_axis": "along a", "contact_hyperfine_field_T": null}, "Au4": {"isomer_shift_mm_per_s": null, "quadrupole_splitting_mm_per_s": 0.07, "contact_hyperfine_field_T": null}, "Au5": {"isomer_shift_mm_per_s": null, "quadrupole_splitting_mm_per_s": -1.21, "Vzz_1e21_V_per_m2": -11.3, "asymmetry": 0.19, "Vzz_axis": "along c (towards a neighbouring Au)", "contact_hyperfine_field_T": null}, "Au6": {"isomer_shift_mm_per_s": null, "quadrupole_splitting_mm_per_s": -0.93, "Vzz_1e21_V_per_m2": -8.71, "asymmetry": 0.14, "Vzz_axis": "along c (towards a neighbouring Au)", "contact_hyperfine_field_T": null}}}, "ground_state": {"method": "r²SCAN", "program": "dft", "energy_above_hull_meV_per_atom": 18, "magnetic_order": "ferromagnetic", "kind_of_order_is_decided_in_this_method": false}, "notes_on_the_results": {"notes": ["The parameters are for atoms at rest. Velocities are for the γ ray of 77.3 keV. The splitting has the sign of eQVzz, for the ground level's tabulated quadrupole moment Q of +547 mb (Stone, IAEA, INDC(NDS)-0833, 2021). A site's number counts its element's sites in the structure's order.", "At Au1 the isomer shift comes out as +5.37 mm/s.", "At Au1, a coarser mesh of k-points changes the quadrupole splitting by 0.08 mm/s.", "At Au1 the calculation gives a contact hyperfine field of −2.0 T, counted as positive along the crystal's net spin moment.", "At Au2 the isomer shift comes out as +6.02 mm/s.", "At Au2 the quadrupole splitting comes out as 0.68 mm/s in size. That isn't given as a value, since a coarser mesh of k-points changes it by 0.17 mm/s.", "At Au2 the calculation gives a contact hyperfine field of +0.8 T, counted as positive along the crystal's net spin moment.", "At Au3 the isomer shift comes out as +5.31 mm/s.", "At Au3, a coarser mesh of k-points changes the quadrupole splitting by 0.03 mm/s.", "At Au3 the calculation gives a contact hyperfine field of −19.4 T, counted as positive along the crystal's net spin moment.", "At Au4 the isomer shift comes out as +5.92 mm/s.", "At Au4, a coarser mesh of k-points changes the quadrupole splitting by 0.07 mm/s.", "So its gradient, in 10²¹ V/m², isn't given as a value: Vzz = +0.69 along c and η = 0.14.", "At Au4 the calculation gives a contact hyperfine field of −0.9 T, counted as positive along the crystal's net spin moment.", "At Au5 the isomer shift comes out as +5.66 mm/s.", "At Au5 the calculation gives a contact hyperfine field of −30.7 T, counted as positive along the crystal's net spin moment.", "At Au6 the isomer shift comes out as +5.34 mm/s.", "At Au6, a coarser mesh of k-points changes the quadrupole splitting by 0.05 mm/s.", "At Au6 the calculation gives a contact hyperfine field of +0.8 T, counted as positive along the crystal's net spin moment.", "By Löwdin's projections in the DFT code, Au1's d orbitals hold 9.60 electrons, and dxy + dx²−y² − (dxz + dyz)/2 − dz² is +0.01, with z along the axis of Vzz; Au5's d orbitals hold 9.56 electrons, and dxy + dx²−y² − (dxz + dyz)/2 − dz² is +0.01, with z along the axis of Vzz; Au6's d orbitals hold 9.60 electrons, and dxy + dx²−y² − (dxz + dyz)/2 − dz² is +0.01, with z along the axis of Vzz. These counts move charge from anions to cations, so they compare only between sites with like neighbours, and to about 0.03 electron. A positive imbalance makes Vzz more positive, but uneven p orbitals, which aren't counted, often outweigh it.", "The isomer shift is against a source in Pt, from the density at the nucleus by a straight line that is fitted to the measured shifts of 12 sites. It misses those by nearly a fifth of their range, so the shift isn't given as a value.", "The remaining notes are on the crystal's structure and ground state.", "The crystal's relaxation began in space group P4/mmm with 10 atoms in the primitive cell, and didn't keep that symmetry.", "The magnetic order is undecided, since the lowest states are too close to rank with confidence."]}, "run_times": {"this_property": ["r²SCAN single point with electric field gradients (40 atoms, 132 k-points, spin-polarised): 9.0 min on 16 vCPUs (Intel Xeon).", "r²SCAN single point with electric field gradients on a coarser k-mesh as a check (40 atoms, 84 k-points, spin-polarised): 2.5 min on 16 vCPUs (Intel Xeon).", "r²SCAN single point (40 atoms, 128 k-points, spin-polarised): 6.1 min on 16 vCPUs (AMD EPYC).", "Together these used 4.7 vCPU-hours."]}}